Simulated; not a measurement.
{"series": "Responses to fields and strains: AlN with 8 Zn on cation sites and 8 Hf on cation sites, in a cell of 48 formula units, as a film", "what_changes": "the strain", "about": "These values are gathered from the members' own records, and the series may have further members that aren't given here. A pair of members is compared in the methods that have both. The methods disagree on it if two put it in opposite orders, each by more than any stated margin, and it's otherwise too close to tell if one is within that margin. Signs are counted likewise. A percentage is null where the mean size is within the margin. Agreement between methods doesn't show that they're right.", "quantities": [{"quantity": "the wurtzite phase's static permittivity along c", "methods_and_checks": ["DFT, for one domain at 0 K, from structures that the learned potential PET-MAD proposed. Each functional has its own relaxations. Against measurements, the static permittivity of stress-free cells in r²SCAN+rVV10 had errors of −35 to +15% (9 values) in AlN and its alloys."], "members": [{"member": "-3%", "r²SCAN+rVV10": 11.52, "r²SCAN": 11.5, "PBEsol": 12.26, "LDA": 12.1}, {"member": "-2%", "r²SCAN+rVV10": 11.97, "r²SCAN": 11.99, "PBEsol": 12.8, "LDA": 12.59}, {"member": "-1%", "r²SCAN+rVV10": 12.44, "r²SCAN": 12.48, "PBEsol": 13.36, "LDA": 13.08}, {"member": "0%", "r²SCAN+rVV10": 12.91, "r²SCAN": 12.98, "PBEsol": 13.92, "LDA": 13.6}, {"member": "1%", "r²SCAN+rVV10": 13.45, "r²SCAN": 13.5, "PBEsol": 14.55, "LDA": 14.22}, {"member": "2%", "r²SCAN+rVV10": 14.09, "r²SCAN": 14.1, "PBEsol": 15.33, "LDA": 15.0}, {"member": "3%", "r²SCAN+rVV10": 14.82, "r²SCAN": 14.79, "PBEsol": 16.22, "LDA": 15.84}], "agreement": {"margin": 0.05, "all methods": {"on_each_member's_sign": {"agree": 7, "disagree": 0}, "on_each_pair's_order": {"agree": 21, "disagree": 0}}, "r²SCAN against r²SCAN+rVV10": {"on_each_member's_sign": {"agree": 7, "disagree": 0}, "on_each_pair's_order": {"agree": 21, "disagree": 0}, "mean_difference": 0.02, "mean_absolute_difference_as_percent_of_the_mean_size": 0.3, "mean_absolute_difference_in_changes_between_members_as_percent_of_their_mean_size": 3.1}, "PBEsol against r²SCAN+rVV10": {"on_each_member's_sign": {"agree": 7, "disagree": 0}, "on_each_pair's_order": {"agree": 21, "disagree": 0}, "mean_difference": 1.03, "mean_absolute_difference_as_percent_of_the_mean_size": 7.9, "mean_absolute_difference_in_changes_between_members_as_percent_of_their_mean_size": 19.7}, "LDA against r²SCAN+rVV10": {"on_each_member's_sign": {"agree": 7, "disagree": 0}, "on_each_pair's_order": {"agree": 21, "disagree": 0}, "mean_difference": 0.747, "mean_absolute_difference_as_percent_of_the_mean_size": 5.7, "mean_absolute_difference_in_changes_between_members_as_percent_of_their_mean_size": 13.4}}}, {"quantity": "the wurtzite phase's e33, in C/m²", "methods_and_checks": ["DFT, for one domain at 0 K, from structures that the learned potential PET-MAD proposed. Each functional has its own relaxations. Against measurements, the constants e of stress-free cells in r²SCAN+rVV10 had errors of −13 to +24% (14 values) in AlN and its alloys."], "members": [{"member": "-3%", "r²SCAN+rVV10": 1.4, "r²SCAN": 1.3, "PBEsol": 1.45, "LDA": 1.58}, {"member": "-2%", "r²SCAN+rVV10": 1.62, "r²SCAN": 1.54, "PBEsol": 1.7, "LDA": 1.81}, {"member": "-1%", "r²SCAN+rVV10": 1.86, "r²SCAN": 1.77, "PBEsol": 1.95, "LDA": 2.04}, {"member": "0%", "r²SCAN+rVV10": 2.11, "r²SCAN": 2.03, "PBEsol": 2.22, "LDA": 2.32}, {"member": "1%", "r²SCAN+rVV10": 2.4, "r²SCAN": 2.31, "PBEsol": 2.54, "LDA": 2.65}, {"member": "2%", "r²SCAN+rVV10": 2.72, "r²SCAN": 2.63, "PBEsol": 2.89, "LDA": 3.0}, {"member": "3%", "r²SCAN+rVV10": 3.04, "r²SCAN": 2.95, "PBEsol": 3.23, "LDA": 3.32}], "agreement": {"margin": 0.015, "all methods": {"on_each_member's_sign": {"agree": 7, "disagree": 0}, "on_each_pair's_order": {"agree": 21, "disagree": 0}}, "r²SCAN against r²SCAN+rVV10": {"on_each_member's_sign": {"agree": 7, "disagree": 0}, "on_each_pair's_order": {"agree": 21, "disagree": 0}, "mean_difference": -0.0886, "mean_absolute_difference_as_percent_of_the_mean_size": 4.1, "mean_absolute_difference_in_changes_between_members_as_percent_of_their_mean_size": 1.0}, "PBEsol against r²SCAN+rVV10": {"on_each_member's_sign": {"agree": 7, "disagree": 0}, "on_each_pair's_order": {"agree": 21, "disagree": 0}, "mean_difference": 0.119, "mean_absolute_difference_as_percent_of_the_mean_size": 5.5, "mean_absolute_difference_in_changes_between_members_as_percent_of_their_mean_size": 8.5}, "LDA against r²SCAN+rVV10": {"on_each_member's_sign": {"agree": 7, "disagree": 0}, "on_each_pair's_order": {"agree": 21, "disagree": 0}, "mean_difference": 0.224, "mean_absolute_difference_as_percent_of_the_mean_size": 10.4, "mean_absolute_difference_in_changes_between_members_as_percent_of_their_mean_size": 7.3}}}, {"quantity": "the wurtzite phase's d33 with its plane clamped, in pm/V", "methods_and_checks": ["DFT, for one domain at 0 K, from structures that the learned potential PET-MAD proposed. Each functional has its own relaxations. Against measurements, the constants d of stress-free cells in r²SCAN+rVV10 had errors of −22 to +28% (9 values) in AlN and its alloys."], "members": [{"member": "-3%", "r²SCAN+rVV10": 4.14, "r²SCAN": 3.85, "PBEsol": 4.61, "LDA": 4.79}, {"member": "-2%", "r²SCAN+rVV10": 5.18, "r²SCAN": 4.92, "PBEsol": 5.86, "LDA": 5.93}, {"member": "-1%", "r²SCAN+rVV10": 6.41, "r²SCAN": 6.15, "PBEsol": 7.3, "LDA": 7.28}, {"member": "0%", "r²SCAN+rVV10": 7.95, "r²SCAN": 7.65, "PBEsol": 9.12, "LDA": 9.08}, {"member": "1%", "r²SCAN+rVV10": 9.95, "r²SCAN": 9.56, "PBEsol": 11.55, "LDA": 11.53}, {"member": "2%", "r²SCAN+rVV10": 12.43, "r²SCAN": 11.95, "PBEsol": 14.65, "LDA": 14.46}, {"member": "3%", "r²SCAN+rVV10": 15.34, "r²SCAN": 14.84, "PBEsol": 18.17, "LDA": 17.59}], "agreement": {"margin": 0.05, "all methods": {"on_each_member's_sign": {"agree": 7, "disagree": 0}, "on_each_pair's_order": {"agree": 21, "disagree": 0}}, "r²SCAN against r²SCAN+rVV10": {"on_each_member's_sign": {"agree": 7, "disagree": 0}, "on_each_pair's_order": {"agree": 21, "disagree": 0}, "mean_difference": -0.354, "mean_absolute_difference_as_percent_of_the_mean_size": 4.0, "mean_absolute_difference_in_changes_between_members_as_percent_of_their_mean_size": 2.4}, "PBEsol against r²SCAN+rVV10": {"on_each_member's_sign": {"agree": 7, "disagree": 0}, "on_each_pair's_order": {"agree": 21, "disagree": 0}, "mean_difference": 1.41, "mean_absolute_difference_as_percent_of_the_mean_size": 16.1, "mean_absolute_difference_in_changes_between_members_as_percent_of_their_mean_size": 21.0}, "LDA against r²SCAN+rVV10": {"on_each_member's_sign": {"agree": 7, "disagree": 0}, "on_each_pair's_order": {"agree": 21, "disagree": 0}, "mean_difference": 1.32, "mean_absolute_difference_as_percent_of_the_mean_size": 15.1, "mean_absolute_difference_in_changes_between_members_as_percent_of_their_mean_size": 15.6}}}, {"quantity": "the wurtzite phase's thickness coupling kt², in %", "methods_and_checks": ["DFT, for one domain at 0 K, from structures that the learned potential PET-MAD proposed. Each functional has its own relaxations. Against measurements, the coupling of stress-free cells in r²SCAN+rVV10 had errors of −4 to +94% (7 values) in AlN and its alloys."], "members": [{"member": "-3%", "r²SCAN+rVV10": 5.4, "r²SCAN": 4.7, "PBEsol": 5.8, "LDA": 6.6}, {"member": "-2%", "r²SCAN+rVV10": 7.4, "r²SCAN": 6.7, "PBEsol": 8.1, "LDA": 8.8}, {"member": "-1%", "r²SCAN+rVV10": 9.7, "r²SCAN": 9.0, "PBEsol": 10.7, "LDA": 11.4}, {"member": "0%", "r²SCAN+rVV10": 12.8, "r²SCAN": 11.9, "PBEsol": 14.1, "LDA": 14.9}, {"member": "1%", "r²SCAN+rVV10": 16.7, "r²SCAN": 15.6, "PBEsol": 18.5, "LDA": 19.5}, {"member": "2%", "r²SCAN+rVV10": 21.3, "r²SCAN": 20.1, "PBEsol": 23.8, "LDA": 24.6}, {"member": "3%", "r²SCAN+rVV10": 26.2, "r²SCAN": 25.0, "PBEsol": 29.0, "LDA": 29.4}], "agreement": {"margin": 0.15, "all methods": {"on_each_member's_sign": {"agree": 7, "disagree": 0}, "on_each_pair's_order": {"agree": 21, "disagree": 0}}, "r²SCAN against r²SCAN+rVV10": {"on_each_member's_sign": {"agree": 7, "disagree": 0}, "on_each_pair's_order": {"agree": 21, "disagree": 0}, "mean_difference": -0.929, "mean_absolute_difference_as_percent_of_the_mean_size": 6.5, "mean_absolute_difference_in_changes_between_members_as_percent_of_their_mean_size": 3.0}, "PBEsol against r²SCAN+rVV10": {"on_each_member's_sign": {"agree": 7, "disagree": 0}, "on_each_pair's_order": {"agree": 21, "disagree": 0}, "mean_difference": 1.5, "mean_absolute_difference_as_percent_of_the_mean_size": 10.6, "mean_absolute_difference_in_changes_between_members_as_percent_of_their_mean_size": 11.9}, "LDA against r²SCAN+rVV10": {"on_each_member's_sign": {"agree": 7, "disagree": 0}, "on_each_pair's_order": {"agree": 21, "disagree": 0}, "mean_difference": 2.24, "mean_absolute_difference_as_percent_of_the_mean_size": 15.8, "mean_absolute_difference_in_changes_between_members_as_percent_of_their_mean_size": 11.3}}}, {"quantity": "the wurtzite phase's C33, in GPa", "methods_and_checks": ["DFT, for one domain at 0 K, from structures that the learned potential PET-MAD proposed. Each functional has its own relaxations. Against measurements, the stiffness of stress-free cells in r²SCAN+rVV10 had errors of −16 to +14% (19 values) in AlN and its alloys."], "members": [{"member": "-3%", "r²SCAN+rVV10": 337.0, "r²SCAN": 336.0, "PBEsol": 314.0, "LDA": 329.0}, {"member": "-2%", "r²SCAN+rVV10": 313.0, "r²SCAN": 312.0, "PBEsol": 290.0, "LDA": 305.0}, {"member": "-1%", "r²SCAN+rVV10": 290.0, "r²SCAN": 289.0, "PBEsol": 267.0, "LDA": 281.0}, {"member": "0%", "r²SCAN+rVV10": 266.0, "r²SCAN": 265.0, "PBEsol": 243.0, "LDA": 256.0}, {"member": "1%", "r²SCAN+rVV10": 242.0, "r²SCAN": 242.0, "PBEsol": 220.0, "LDA": 230.0}, {"member": "2%", "r²SCAN+rVV10": 219.0, "r²SCAN": 220.0, "PBEsol": 197.0, "LDA": 208.0}, {"member": "3%", "r²SCAN+rVV10": 198.0, "r²SCAN": 199.0, "PBEsol": 178.0, "LDA": 188.0}], "agreement": {"margin": 1.5, "all methods": {"on_each_member's_sign": {"agree": 7, "disagree": 0}, "on_each_pair's_order": {"agree": 21, "disagree": 0}}, "r²SCAN against r²SCAN+rVV10": {"on_each_member's_sign": {"agree": 7, "disagree": 0}, "on_each_pair's_order": {"agree": 21, "disagree": 0}, "mean_difference": -0.286, "mean_absolute_difference_as_percent_of_the_mean_size": 0.3, "mean_absolute_difference_in_changes_between_members_as_percent_of_their_mean_size": 1.7}, "PBEsol against r²SCAN+rVV10": {"on_each_member's_sign": {"agree": 7, "disagree": 0}, "on_each_pair's_order": {"agree": 21, "disagree": 0}, "mean_difference": -22.3, "mean_absolute_difference_as_percent_of_the_mean_size": 8.4, "mean_absolute_difference_in_changes_between_members_as_percent_of_their_mean_size": 1.8}, "LDA against r²SCAN+rVV10": {"on_each_member's_sign": {"agree": 7, "disagree": 0}, "on_each_pair's_order": {"agree": 21, "disagree": 0}, "mean_difference": -9.71, "mean_absolute_difference_as_percent_of_the_mean_size": 3.6, "mean_absolute_difference_in_changes_between_members_as_percent_of_their_mean_size": 2.9}}}]}